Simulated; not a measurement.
{"formula": "Zr4CTe5", "space_group": "C2/m", "property": "plasma frequency and Fermi velocity", "method": {"name": "r²SCAN+rVV10", "program": "The DFT code and BoltzTraP2 26.3.1", "known_error": "In our tests on 28 metals, its plasma frequencies missed the measured ones by 13% in the median and were mostly too high, most of all in the magnets Fe and FeSn, at 1.7 and 2.6 times the measured."}, "notes": ["BoltzTraP2 interpolated the bands from 685 irreducible k-points. The sums over the Fermi surface are at 300 K, without spin–orbit coupling. The plasma frequency is Drude's, unscreened. All electrons are taken to have one mean free path λ, which isn't calculated. Correlations that make electrons heavier are left out."], "values": {"plasma_frequency_eV": 2.53, "rms_fermi_velocity_1e5_m_per_s": 3.36, "resistivity_times_mean_free_path_1e-16_ohm_m2": 27.6, "lowest_plasma_frequency_eV": 1.57, "highest_plasma_frequency_eV": 3.47, "resistivity_times_mean_free_path_along_best_axis_1e-16_ohm_m2": 15.6, "resistivity_times_mean_free_path_along_worst_axis_1e-16_ohm_m2": 66.2}, "structure": {"cell": {"a": 17.272, "b": 3.727, "c": 7.909, "beta": 102.39}, "sites": [["Zr", "4i", 0.1373, 0, 0.0679], ["Zr", "4i", 0.4984, 0, 0.2028], ["C", "2a", 0, 0, 0], ["Te", "2c", 0, 0, 0.5], ["Te", "4i", 0.3279, 0, 0.184], ["Te", "4i", 0.3343, 0, 0.6535]], "relaxed_in": "r²SCAN+rVV10", "starting_structure": "a calculated one from the Alexandria database"}, "ground_state": {"method": "r²SCAN+rVV10", "program": "dft", "energy_above_hull_meV_per_atom": 75, "magnetic_order": "none"}, "notes_on_the_results": {"notes": ["The plasma frequency is 3.47 eV along b, 2.17 at 21° from c and 1.57 at 7° from [101], with a root mean square of 2.53. On their own k-mesh, these sums have 0.54 states per eV and atom at the Fermi level.", "The resistivity times λ is 15.6 × 10⁻¹⁶ Ω m² along b, 33.9 at 21° from c and 66.2 at 7° from [101], with a harmonic mean of 27.6."]}, "run_times": {"this_property": ["r²SCAN+rVV10 single point with band energies, 5 runs (10 atoms, 192 k-points): from 12 s (bands at 104 k-points) to 27 s (bands at 685 k-points) on 16 vCPUs (AMD EPYC), summing to 88 s.", "BoltzTraP2, band interpolation and Boltzmann transport, 3 runs (10 atoms, 6 bands): from 3 s (104 irreducible k-points) to 4 s (685 irreducible k-points) on 4 vCPUs (AMD EPYC), summing to 10 s.", "Together these used 24 vCPU-minutes."]}}